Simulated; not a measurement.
{"formula": "RaLa2PdO5", "space_group": "P4/mbm", "property": "electric field gradients and quadrupole couplings", "method": {"name": "r²SCAN", "program": "dft", "known_error": "In our tests on 74 crystals, 83 quadrupole couplings of various elements lay typically 10% from the measured ones, and within 25% four times in five, though small ones can be far off."}, "notes": ["The gradients are for atoms at rest. Vzz is the tensor's principal value of largest size. A coupling is the size of eQVzz/h, for the isotope's tabulated quadrupole moment Q (Stone, IAEA, INDC(NDS)-0833, 2021). A site's number counts its element's sites in the structure's order.", "We haven't compared a gradient at Ra with measurement, so the known error doesn't cover it.", "The values leave out spin–orbit coupling.", "The remaining notes are on the crystal's structure and ground state.", "Nearly all the compounds of Ra from which the hull is built are copies of like elements' compounds, so a missing competing phase is likelier than usual.", "In our tests on compounds of Rh, Ir, Pd, Pt or Au with oxygen or a halogen, the gap in r²SCAN was typically 30 to 50% narrower than HSE06's, which may itself be too wide."], "structure": {"cell": {"a": 6.926, "c": 5.981}, "sites": [["Ra", "2a", 0, 0, 0], ["La", "4h", 0.1752, 0.6752, 0.5], ["Pd", "2d", 0, 0.5, 0], ["O", "2b", 0, 0, 0.5], ["O", "8k", 0.3603, 0.8603, 0.2474]], "relaxed_in": "r²SCAN", "starting_structure": "a guess, made by putting other elements into another crystal's structure, with its cell estimated from like compounds, by learned potentials and a fit to DFT's volumes"}, "values": {"sites": {"Ra": {"Vzz_1e21_V_per_m2": -15.2, "asymmetry": 0.0}, "La": {"Vzz_1e21_V_per_m2": 9.48, "asymmetry": 0.19, "Vzz_axis": "along c", "isotope": "139La", "quadrupole_coupling_size_MHz": 47.2, "highest_NQR_line_MHz": 10.1}, "Pd": {"Vzz_1e21_V_per_m2": null}, "O1": {"Vzz_1e21_V_per_m2": -0.03, "asymmetry": 0.0, "isotope": "17O", "quadrupole_coupling_size_MHz": 0.019, "highest_NQR_line_MHz": 0.006}, "O2": {"Vzz_1e21_V_per_m2": 7.35, "asymmetry": 0.04, "isotope": "17O", "quadrupole_coupling_size_MHz": 4.55, "highest_NQR_line_MHz": 1.37}}}, "ground_state": {"method": "r²SCAN", "program": "dft", "energy_above_hull_meV_per_atom": 0, "magnetic_order": "none"}, "notes_on_the_results": {"notes": ["In 10²¹ V/m², Vzz comes out as +3.2 (asymmetry 0.58) at Pd. That isn't given as a value, since it's what is left of large parts that cancel, on which our codes have disagreed."]}, "run_times": {"this_property": ["r²SCAN single point with electric field gradients (18 atoms, 128 k-points): 50 s on 4 vCPUs (Intel Xeon)."]}}